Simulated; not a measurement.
{"material": "amorphous Hf₆₇Ga₂₇Zr₆ oxide", "nominal_atomic_percent": {"Ga": 9.42, "Hf": 23.39, "O": 65.1, "Zr": 2.09}, "how_its_cells_were_made": "The learned potential PET-MAD-S 1.6 cooled 6 melts of about 102 atoms (starting temperature 4100 to 4500 K) at 90 to 98 K/ps, with its pressure corrected to DFT's, to 45% of their starting temperature, and then to 300 K in a few ps. VASP, in r²SCAN+rVV10 without spin, then relaxed each glass's atoms and volume at 0 K. Springs kept the hot anions from pairing. So fast a quench leaves more disorder than a real glass has, and the composition may really crystallise or unmix.", "cell": "Number 3 of 6. One cell's values scatter about the glass's.", "atoms_in_the_cell": {"Ga": 10, "Hf": 24, "O": 67, "Zr": 2}, "structure": {"method": "A learned potential's quench, last relaxed in r²SCAN+rVV10 by our DFT code.", "cubic_cell_side_angstrom": 10.845, "positions_angstrom": {"Ga": [[8.02, 3.65, 8.77], [4.5, 1.31, 4.89], [8.43, 7.99, 9.72], [0.31, 2.22, 9.74], [0.67, 10.32, 0.99], [7.79, 9.51, 6.67], [1.16, 7.09, 8.78], [0.52, 9.77, 6.59], [9.73, 2.07, 1.39], [5.34, 9.25, 5.26]], "Hf": [[1.34, 4.62, 1.02], [2.79, 4.87, 6.16], [8.68, 4.9, 1.04], [8.93, 6.26, 7.39], [5.96, 4.14, 6.02], [2.73, 1.45, 8.04], [2.68, 7.47, 0.66], [7.62, 2.56, 3.81], [1.26, 2.6, 3.74], [10.37, 2.84, 6.61], [7.47, 6.63, 4.25], [6.41, 7.51, 1.19], [5.86, 0.95, 7.92], [5.94, 2.58, 0.43], [3.02, 1.86, 0.41], [10.17, 0.01, 4.22], [8.44, 0.55, 9.84], [2.12, 8.15, 4.34], [3.29, 9.05, 7.81], [5.87, 6.6, 8.46], [8.03, 10.2, 1.99], [3.3, 4.57, 9.17], [5.07, 4.79, 2.66], [9.98, 7.63, 1.79]], "O": [[0.89, 9.67, 4.7], [0.54, 4.36, 2.97], [6.61, 5.44, 1.41], [8.81, 3.38, 2.39], [0.83, 3.99, 5.49], [8.05, 1.16, 1.04], [0.4, 7.38, 3.33], [10.58, 5.85, 0.96], [4.62, 5.89, 9.81], [8.46, 6.94, 0.47], [9.23, 2.18, 8.91], [8.8, 2.92, 5.38], [1.84, 3.44, 10.19], [10.45, 0.74, 0.03], [4.48, 8.27, 0.77], [4.22, 2.51, 9.46], [10.34, 3.41, 0.27], [3.6, 8.72, 5.58], [4.74, 10.54, 3.94], [9.56, 10.03, 6.08], [10.11, 9.8, 2.34], [9.04, 5.93, 2.99], [6.55, 7.77, 10.01], [6.04, 2.3, 4.99], [2.52, 8.27, 9.5], [0.77, 8.47, 0.71], [5.66, 6.83, 3.18], [10.76, 1.38, 2.75], [9.37, 6.58, 5.46], [2.36, 0.06, 1.44], [1.25, 8.22, 7.17], [7.01, 8.44, 5.18], [7.01, 5.89, 6.33], [2.6, 3.4, 7.49], [4.74, 0.95, 1.03], [8.07, 8.18, 2.6], [7.64, 5.5, 8.79], [8.21, 0.49, 3.69], [2.06, 10.65, 7.07], [4.23, 10.69, 8.52], [8.65, 9.54, 10.8], [3.02, 2.08, 4.23], [6.56, 1.2, 9.84], [2.92, 5.78, 1.84], [1.96, 0.92, 9.87], [0.27, 1.44, 5.23], [4.65, 5.0, 7.35], [4.34, 1.62, 6.7], [6.17, 10.51, 6.34], [7.79, 10.71, 8.13], [1.85, 6.28, 5.03], [7.94, 8.03, 7.85], [4.32, 3.73, 0.86], [7.59, 3.63, 10.61], [6.84, 4.63, 4.13], [2.84, 8.56, 2.6], [2.25, 5.88, 7.82], [0.63, 1.83, 7.94], [9.71, 4.43, 7.65], [1.95, 2.77, 1.81], [1.89, 5.94, 10.3], [6.09, 2.94, 2.41], [6.22, 9.6, 1.76], [10.12, 7.16, 8.87], [4.29, 4.59, 4.72], [6.72, 2.95, 7.61], [4.98, 8.08, 7.56]], "Zr": [[4.23, 10.04, 1.98], [10.8, 5.69, 4.3]]}}, "density": {"method": "The volume that VASP's r²SCAN+rVV10 gave after the learned potential's quench.", "known_error": "It was 4% from the measured density (root mean square) in 45 oxide glasses and dense films.", "g_per_cm3": 8.12}, "thermal_conductivity": {"method": "Calculated by the harmonic theory of Allen and Feldman, in r²SCAN+rVV10 without spin, by our plane-wave PAW DFT code. That relaxed the cell's atoms again at its volume, to 0.003 eV/Å, and found its force constants by perturbation theory, at 500 eV and Γ. They were interpolated to 4×4×4 wavevectors, with the long-ranged forces of the Born charges. A mode's diffusivity sums its couplings to the others by the heat flux, and we gave that sum's delta function a Gaussian's standard deviation of 1.1 meV, which is four spacings of the lower half of the modes. The modes have Bose–Einstein statistics, and the structure is frozen at every temperature. Anharmonicity, the long free paths of sound waves, any electrons' heat and a film's interfaces are left out.", "known_error": "It usually reads low, and it failed its check on films. For about 55 bulk oxide glasses at room temperature, it gave a median 0.8 of the measured value, and 0.65 to 1.1 for eight in ten. About a quarter of those were measured as diffusivities, which we multiplied by our own heat capacities. For 19 oxide and nitride films the median was 0.8 too, but that range was 0.5 to 1.6, and it predicted the changes between one laboratory's films no better than assuming none. In–Zn and In–Ga–Zn oxides read 0.45 to 0.75, and no oxide of Hf or Zr could be checked. Other temperatures are nearly unchecked, and the cold values can be much lower still, as Si₃N₄'s was at 100 K.", "cautions": ["Some of these results are doubtful; see the notes after them."], "at_300_k_w_per_m_k": 0.855, "along_x_y_and_z_at_300_k_w_per_m_k": [0.87, 0.829, 0.867], "by_temperature_w_per_m_k": {"100 K": 0.424, "150 K": 0.585, "200 K": 0.705, "250 K": 0.793, "300 K": 0.855, "400 K": 0.934, "500 K": 0.978, "600 K": 1.0}, "notes_on_the_results": {"cautions": ["In this cell, some interpolated modes away from Γ are imaginary, and are left out."]}}, "dielectric_response": {"method": "Perturbation theory in r²SCAN+rVV10 by our DFT code, on a shifted 2×2×2 mesh, with the ions' part from the harmonic modes at Γ. One soft mode can dominate that part in a cell.", "known_error": "These weren't themselves checked against measurements. In 356 oxide cells both constants were a median 2% above those of a method in VASP, whose static constant erred by about 25% against measured oxides. That one was 1.6 to 1.8 times too high for five of nine films with much La or Zr, and only 0.4 to 0.6 of the four highest measured constants, those of Nb₂O₅, SrTa₂O₆, LaLuO₃ and a bismuth borate.", "electronic_dielectric_constant": 4.16, "static_dielectric_constant": 18.7, "mean_born_charges_e": {"Ga": 3.2, "Hf": 4.89, "O": -2.38, "Zr": 5.03}}, "run_times": ["r²SCAN+rVV10 relaxation, perturbation theory with a field and Allen–Feldman sums in our DFT code (103 atoms): 1,053 s on 16 vCPUs (AMD EPYC)."]}